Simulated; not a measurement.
{"material": "amorphous Al₃₂Ta₇Te₆₁ oxide", "nominal_atomic_percent": {"Al": 11.13, "O": 65.22, "Ta": 2.43, "Te": 21.22}, "how_its_cells_were_made": "The learned potential PET-MAD-S 1.6 cooled 6 melts of about 102 atoms (starting temperature 3200 to 4000 K) at 70 to 89 K/ps, with its pressure corrected to DFT's, to 45% of their starting temperature, and then to 300 K in a few ps. VASP, in r²SCAN+rVV10 without spin, then relaxed each glass's atoms and volume at 0 K. Springs kept the hot anions from pairing. So fast a quench leaves more disorder than a real glass has, and the composition may really crystallise or unmix.", "cells": 6, "density": {"method": "The volume that VASP's r²SCAN+rVV10 gave after the learned potential's quench.", "known_error": "It was 4% from the measured density (root mean square) in 45 oxide glasses and dense films.", "g_per_cm3": 5.03}, "thermal_conductivity": {"method": "Calculated by the harmonic theory of Allen and Feldman, in r²SCAN+rVV10 without spin, by our plane-wave PAW DFT code. That relaxed each cell's atoms again at its volume, to 0.003 eV/Å, and found its force constants by perturbation theory, at 500 eV and Γ. They were interpolated to 4×4×4 wavevectors, with the long-ranged forces of the Born charges. A mode's diffusivity sums its couplings to the others by the heat flux, and we gave that sum's delta function a Gaussian's standard deviation of 1 to 1.1 meV, which is four spacings of the lower half of the modes. The modes have Bose–Einstein statistics, and the structure is frozen at every temperature. Anharmonicity, the long free paths of sound waves, any electrons' heat and a film's interfaces are left out.", "known_error": "It usually reads low, and it failed its check on films. For about 55 bulk oxide glasses at room temperature, it gave a median 0.8 of the measured value, and 0.65 to 1.1 for eight in ten. About a quarter of those were measured as diffusivities, which we multiplied by our own heat capacities. For 19 oxide and nitride films the median was 0.8 too, but that range was 0.5 to 1.6, and it predicted the changes between one laboratory's films no better than assuming none. In–Zn and In–Ga–Zn oxides read 0.45 to 0.75, and no oxide of Hf or Zr could be checked. Other temperatures are nearly unchecked, and the cold values can be much lower still, as Si₃N₄'s was at 100 K.", "numerical_tests": "In tests on three to fourteen oxide cells each, other k-points, a higher cutoff or HSE06 moved the value at 300 K by under 2%. Twice the atoms moved Al₂O₃'s by 2%, and SiO₂'s by −1 ± 8%. VASP's force constants, with our own sum, agreed within 3% in two cells.", "cautions": ["Some of these results are doubtful; see the notes after them."], "at_300_k_w_per_m_k": 0.551, "its_standard_error_over_the_cells": 0.007, "by_cell_at_300_k_w_per_m_k": {"1": 0.542, "2": 0.537, "3": 0.556, "4": 0.56, "5": 0.533, "6": 0.58}, "thermal_diffusivity_at_300_k_mm2_per_s": 0.266, "by_temperature_w_per_m_k": {"100 K": 0.309, "150 K": 0.404, "200 K": 0.469, "250 K": 0.517, "300 K": 0.551, "400 K": 0.596, "500 K": 0.622, "600 K": 0.638}, "notes_on_the_results": {"cautions": ["In cell 5, some interpolated modes away from Γ are imaginary, and are left out."]}}, "minimum_thermal_conductivity": {"method": "Cahill and Pohl's formula, for comparison, with the speeds of sound from Voigt's averages of VASP's r²SCAN+rVV10 elastic constants. For those a learned potential proposed how the ions follow a strain.", "known_error": "For about 75 oxides and nitrides, the value at 300 K was a median 1.0 times the measured one, and 0.7 to 1.6 for eight in ten. Such cells' Young's moduli average about a fifth under the measured ones, so the speeds are probably a tenth low.", "longitudinal_and_transverse_speeds_km_per_s": [3.71, 2.15], "at_300_k_w_per_m_k": 0.7, "at_high_temperature_w_per_m_k": 0.74}, "thermodynamics": {"method": "Our harmonic sums over the same r²SCAN+rVV10 modes of our DFT code, at constant volume.", "known_error": "They weren't checked against measurements. They leave out anharmonicity, expansion, the glass transition and the configurational entropy.", "heat_capacity_j_per_g_k": {"100 K": 0.185, "150 K": 0.265, "200 K": 0.327, "250 K": 0.375, "300 K": 0.411, "400 K": 0.46, "500 K": 0.489, "600 K": 0.507}, "vibrational_entropy_at_300_k_j_per_k_and_mole_of_atoms": 21.0, "zero_point_energy_mev_per_atom": 70.9}, "vibrations": {"method": "Our sums over the same harmonic r²SCAN+rVV10 modes and Allen–Feldman diffusivities of our DFT code, with the cells pooled. A participation ratio is 1 where all atoms share a mode's energy equally.", "known_error": "They weren't checked against measurements. In four cells of various glasses, VASP's wavenumbers agreed within about 5 cm⁻¹ (root mean square). So small a cell describes the lowest band poorly, and overstates a localised mode's participation ratio.", "columns": ["per cent of the modes", "their mean diffusivity in mm²/s", "per cent of the conductivity at 300 K", "their mean participation ratio at Γ", "per cent of the infrared intensity at Γ, by the Born charges of every cell"], "by_wavenumber_per_cm": {"0 to 100": [12.9, 0.434, 28.1, 0.25, 1.6], "100 to 200": [17.5, 0.283, 24.1, 0.35, 4.8], "200 to 300": [16.1, 0.275, 20.0, 0.39, 10.4], "300 to 400": [13.0, 0.235, 12.4, 0.34, 12.3], "400 to 500": [9.1, 0.142, 4.5, 0.2, 10.8], "500 to 600": [9.0, 0.129, 3.4, 0.17, 13.9], "600 to 700": [7.4, 0.18, 3.2, 0.15, 18.4], "700 to 800": [7.1, 0.197, 2.7, 0.16, 14.0], "800 to 900": [5.7, 0.171, 1.5, 0.11, 10.1], "900 to 1000": [2.1, 0.079, 0.2, 0.05, 3.2], "1000 to 1100": [0.2, 0.039, 0.0, 0.02, 0.6]}}, "dielectric_response": {"method": "Perturbation theory in r²SCAN+rVV10 by our DFT code, on a shifted 2×2×2 mesh, with the ions' part from the harmonic modes at Γ. One soft mode can dominate that part in a cell, so these are medians over every cell.", "known_error": "These weren't themselves checked against measurements. In 356 oxide cells both constants were a median 2% above those of a method in VASP, whose static constant erred by about 25% against measured oxides. That one was 1.6 to 1.8 times too high for five of nine films with much La or Zr, and only 0.4 to 0.6 of the four highest measured constants, those of Nb₂O₅, SrTa₂O₆, LaLuO₃ and a bismuth borate.", "electronic_dielectric_constant": 3.85, "static_dielectric_constant": 15.1, "mean_born_charges_e": {"Al": 3.13, "O": -2.05, "Ta": 5.71, "Te": 3.96}}, "run_times": ["r²SCAN+rVV10 relaxation, perturbation theory with a field and Allen–Feldman sums in our DFT code, 6 runs (101 to 104 atoms): 555 to 792 s each on 16 vCPUs (AMD EPYC)."]}